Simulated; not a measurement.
{"what": "Modifying a surface, as before an etch: added O, on a monolayer of MoS₂", "coverage": "12 O atoms in the cell, which is 8.6 per nm², or 3/4 for each (1×1) cell of the unreconstructed face", "series": "The coverage changes, through 1, 4, 8, 12 and 16 in the cell.", "method": "Plane-wave PAW DFT in our DFT code, with a smooth cutoff centred on 570 eV, a Γ-centred 3×3 mesh, a dipole correction, and Gaussian smearing of 0.02 eV, extrapolated to zero. Slabs and gases were relaxed in r²SCAN+rVV10. RPBE, rev-vdW-DF2 and HSE06 are single points on the r²SCAN+rVV10 structures and lattice, and of those only rev-vdW-DF2 has dispersion. The cell keeps the untreated lattice, so a modified layer can be strained. Energies have no zero-point, thermal or spin–orbit terms, and none is a barrier. Each slab's energy had a search for lower electronic states, spin-polarised ones included (a lighter one in HSE06). Each gas is the lowest of a few shapes, in each functional's own lowest spin, which needn't be the measured ground state.", "starting_surface": "Mo₁₆S₃₂, over 139.5 Å². The sheet has the bulk crystal's lattice, and its lowest plane of atoms is held.", "search": "Basin hopping with short anneals, on the learned potentials PET-MAD-XS and PET-MAD-S (1.6), which have no spin, tried 17,007 structures, with the added atoms on the surface, in its bonds and beneath it. From the lowest, 200 more were tried on another learned potential. In at least one round the lowest there didn't count, as part of its layer had come off or stood too high. The lowest structures at a neighbouring coverage (after a further search) were also tried here, first on a learned potential. The surface's own atoms could move, but none was added or lost. A structure didn't count if a molecule had come off, if two like added atoms had bonded, if one lay among the held atoms, or if it stood over 6 Å above the starting top. DFT calculated 20 of them and relaxed 15, with PET-MAD-S choosing the optimiser's steps. DFT ranked them without spin, apart from the few that had a search for lower states, and then tried 8 of the others again with spin. The lowest in this cell needn't be the real surface's form, nor one that it can reach.", "known_errors": "This surface's values haven't been checked against measurements. On elemental metals, r²SCAN+rVV10 overbound 14 measured adatoms by a mean 12% of their bonds (0.41 eV), and RPBE erred by 5%. Against nine measured enthalpies of reactions among main-group gases, the bare electronic energies were off by a mean 2% (0.16 eV) in r²SCAN+rVV10, 8% in RPBE, 5% in rev-vdW-DF2 and 2% in HSE06. Against four of tungsten's fluorides, which also lack spin–orbit coupling, r²SCAN+rVV10 overbound by a mean 7% (0.9 eV). Removal energies haven't been checked against measurements, and aren't etch rates. They can jump by several eV between coverages, with how well the hole heals. Of about 1,600 whose remaining atoms another calculation also reached, a fifth were over 10% lower with the rest in its lowest known form. RPBE's removal energies can be far below the others'. In one test each on Si, TiN and HfO₂, relaxing the slabs in RPBE at its own volume raised them by 1, 5 and 19% (up to 0.65 eV), which closed under a fifth of that difference. A second search, twice as hard and from another seed, ended over 0.05 eV a cell above or below the first in 3 of 78 plain overlayers, and in 33 of 76 rebuilt layers. Those 33 differed by a median 3% of the mean reaction energy (0.04 eV), and four by over 10%. On the same structures and one k-point, VASP differed from our DFT code by a mean 0.7% in both 173 reaction energies (0.01 eV) and 100 removal energies (0.03 eV). Lower structures can still have been missed. A rebuilt layer's shift of levels depends on the structure that its search ended in, which all the methods share. In 76 such layers a second search moved it by a mean 22% (0.24 eV) in r²SCAN+rVV10, and by up to 2 eV, with a change of sign. It moved 78 plain overlayers' shifts by a mean 4%, and seven of those by 0.05 to 0.5 eV.", "lowest_structure_in_r²SCAN+rVV10": "Back bonds broken in the cell: 12. Added atoms that lie beneath a neighbour: 4. Atoms other than H, N, O, S and halogens that lie over 1.2 Å from the starting places that they best match: 1 Mo (up to 4.6 Å; 1 lifted by over 1.5 Å, and at most 4.4).", "reaction_energies_eV (negative is downhill)": [{"reaction": "1/2 O₂(g) → O(surface)", "mean_from_the_starting_surface": {"r²SCAN+rVV10": -1.2, "RPBE": -0.91, "rev-vdW-DF2": -1.18, "HSE06": -0.97}, "methods_on_its_sign": "they agree", "mean_from_8_to_12_in_the_cell": {"r²SCAN+rVV10": -1.53, "RPBE": -1.22, "rev-vdW-DF2": -1.43, "HSE06": -1.38}}, {"reaction": "O(g) → O(surface)", "mean_from_the_starting_surface": {"r²SCAN+rVV10": -4.03, "RPBE": -3.8, "rev-vdW-DF2": -4.26, "HSE06": -3.68}, "methods_on_its_sign": "they agree"}, {"reaction": "H₂O(g) → O(surface) + H₂(g)", "mean_from_the_starting_surface": {"r²SCAN+rVV10": 1.29, "RPBE": 1.45, "rev-vdW-DF2": 1.25, "HSE06": 1.65}, "methods_on_its_sign": "they agree"}], "taking_off_an_atom": {"about": "The energy to take one atom of the surface into the gas, alone or with ligands from within 5 Å. PET-MAD-S ranked up to 12 unlike atoms that have enough within that reach, mostly with only their own and the nearest others, and DFT relaxed what the easiest of those left behind. That had no further search, so each value is an upper bound on its reaction's energy in this cell. A lone atom was taken from a modified site. Bonds and moves are net changes, since a like atom can drop into the hole. Only these products were tried.", "from_this_surface": [{"leaves_as": "SO₂(g)", "its_unpaired_electrons_in_r²SCAN+rVV10": 0, "energy_eV": {"r²SCAN+rVV10": 0.33, "RPBE": -0.53, "rev-vdW-DF2": 0.15, "HSE06": 0.09}, "methods_on_the_sign": "they disagree, though the two with dispersion agree", "bonds_cut": {"O–S": 1, "Mo–O": 1}, "net_bonds_gained_by_the_rest": {"Mo–O": 1}, "its_ligands": "It had 2 of its 2 ligands, but by the net change it left 1 of those behind, and took 1 from other atoms.", "atoms_tried": 12, "largest_move_of_the_rest_Å": 1.32, "doubts": ["Some of these results are doubtful; see the notes after them."], "notes_on_the_results": {"doubts": ["In r²SCAN+rVV10 the program warned of: unconfirmed state.", "In RPBE the program warned of: unconfirmed state.", "In rev-vdW-DF2 the program warned of: unconfirmed state."]}}], "from_the_starting_surface": [{"leaves_as": "S(g)", "its_unpaired_electrons_in_r²SCAN+rVV10": 2, "energy_eV": {"r²SCAN+rVV10": 6.11, "RPBE": 5.17, "rev-vdW-DF2": 6.06, "HSE06": 5.93}, "methods_on_the_sign": "they agree", "bonds_cut": {"Mo–S": 3}, "atoms_tried": 1, "largest_move_of_the_rest_Å": 0.07}], "gave_no_value": ["MoO₃"]}, "the_modified_layer": {"about": "All in r²SCAN+rVV10, as means over each group. For the surface's own atoms, two numbers are the values before and after the modification. Bonds are judged by distance. A back bond joins two of the starting surface's atoms, other than H and terminal groups, and counts as broken once it's 25% longer or another atom has gone into it. ICOHP (more negative for a stronger covalent bond, and not a bond energy) and the bond order ICOBI come from our DFT code's own, still provisional projection, and compare only between bonds of the same elements. Bader's charges are left out where their basins are in doubt. Löwdin's depend on the projection, and show only trends.", "added_atoms": [{"atoms": "3 O, bonded to 1 S", "height_over_those_Å": 0.82, "Bader_charge_e": -1.31, "Löwdin_charge_e": -0.65, "O–S": {"length_Å": 1.434, "ICOHP_eV": -14.27, "ICOBI": 1.32}}, {"atoms": "2 O, bonded to 2 Mo", "height_over_those_Å": 1.2, "Bader_charge_e": -0.99, "Löwdin_charge_e": -0.63, "O–Mo": {"length_Å": 2.028, "range_Å": [1.96, 2.1], "ICOHP_eV": -4.4, "ICOBI": 0.66}}, {"atoms": "2 O, bonded to 1 Mo and 1 S, with at least one of those over 0.6 Å above it", "height_over_those_Å": -0.45, "Bader_charge_e": -1.3, "Löwdin_charge_e": -0.69, "O–Mo": {"length_Å": 2.031, "range_Å": [2.0, 2.06], "ICOHP_eV": -3.92, "ICOBI": 0.49}, "O–S": {"length_Å": 1.531, "ICOHP_eV": -10.84, "ICOBI": 0.95}}, {"atoms": "2 O, bonded to 1 Mo and 1 S", "height_over_those_Å": -0.11, "Bader_charge_e": -1.23, "Löwdin_charge_e": -0.7, "O–Mo": {"length_Å": 1.983, "ICOHP_eV": -4.54, "ICOBI": 0.65}, "O–S": {"length_Å": 1.59, "ICOHP_eV": -9.37, "ICOBI": 0.72}}, {"atoms": "1 O, bonded to 1 Mo", "height_over_those_Å": 1.43, "Bader_charge_e": -0.71, "Löwdin_charge_e": -0.33, "O–Mo": {"length_Å": 1.649, "ICOHP_eV": -12.3, "ICOBI": 2.08}}, {"atoms": "1 O, bonded to 1 S, with at least one of those over 0.6 Å above it", "height_over_those_Å": -0.89, "Bader_charge_e": -1.37, "Löwdin_charge_e": -0.73, "O–S": {"length_Å": 1.429, "ICOHP_eV": -14.47, "ICOBI": 1.18}}, {"atoms": "1 O, bonded to 2 Mo and 1 S, with at least one of those over 0.6 Å above it", "height_over_those_Å": 0.22, "Bader_charge_e": -1.05, "Löwdin_charge_e": -0.64, "O–Mo": {"length_Å": 2.073, "ICOHP_eV": -3.67, "ICOBI": 0.51}, "O–S": {"length_Å": 1.797, "ICOHP_eV": -5.28, "ICOBI": 0.55}}], "lowest_and_highest_added_atom_over_the_starting_top_Å": [-0.4, 4.77], "mean_distance_to_the_nearest_like_added_atom_Å": {"O": 2.51}, "the_surface's_atoms": [{"atoms": "6 Mo, bonded to 1 O of the added atoms", "rise_Å": -0.01, "Bader_charge_e": [1.33, 1.55], "change_of_Löwdin_charge_e": 0.23, "size_of_the_Hirshfeld_moment_μB": [0, 0.12], "back_bonds_an_atom": {"before": 6.0, "kept": 5.0, "broken": 1.0}, "kept_back_bonds": {"to": "S", "length_Å": [2.403, 2.403], "ICOHP_eV": [-3.46, -3.58], "ICOBI": [0.652, 0.699]}}, {"atoms": "1 lifted Mo, bonded to 5 O of the added atoms", "rise_Å": 4.38, "Bader_charge_e": [1.33, 2.5], "change_of_Löwdin_charge_e": 1.16, "size_of_the_Hirshfeld_moment_μB": [0, 0.85], "back_bonds_an_atom": {"before": 6.0, "kept": 0.0, "broken": 6.0}}, {"atoms": "1 lifted S, bonded to 2 O of the added atoms", "rise_Å": 1.58, "Bader_charge_e": [-0.66, 2.42], "change_of_Löwdin_charge_e": 1.74, "back_bonds_an_atom": {"before": 3.0, "kept": 0.0, "broken": 3.0}}, {"atoms": "1 S, bonded to 3 O of the added atoms", "rise_Å": 1.43, "Bader_charge_e": [-0.66, 2.48], "change_of_Löwdin_charge_e": 1.79, "back_bonds_an_atom": {"before": 3.0, "kept": 0.0, "broken": 3.0}}, {"atoms": "1 lifted S, bonded to 4 O of the added atoms", "rise_Å": 3.38, "Bader_charge_e": [-0.66, 3.92], "change_of_Löwdin_charge_e": 2.61, "back_bonds_an_atom": {"before": 3.0, "kept": 0.0, "broken": 3.0}}], "broken_back_bonds_in_the_cell": 12, "the_cell's_net_and_summed_absolute_moments_μB": {"after": [2.0, 2.2]}}, "levels_eV": {"about": "The edges are the highest filled and lowest empty levels on the mesh, from the vacuum over the top face.", "edges": {"r²SCAN+rVV10": {"before": {"whole_slab": [-6.16, -4.4]}, "after": {"whole_slab": [-7.01, -6.82]}}, "HSE06": {"before": {"whole_slab": [-6.38, -4.23]}, "after": {"whole_slab": [-7.35, -6.75]}}}, "rise_of_the_vacuum_level_over_the_held_atoms'_potential": {"r²SCAN+rVV10": 1.2, "RPBE": 1.14, "rev-vdW-DF2": 1.1, "HSE06": 1.31}}, "other_structures": {"others_that_r²SCAN+rVV10_relaxed_to_within_0.01_to_0.2_eV_a_cell": 1, "some_with_other_sites_or_bonds (which needn't be the next lowest)": [{"r²SCAN+rVV10_energy_above_this_one_eV_a_cell": 0.1, "added_atoms": "3 O bonded to 1 S; 2 O bonded to 1 Mo and 1 S; 2 O bonded to 1 Mo and 1 S, with at least one of those over 0.6 Å above it; 2 O bonded to 2 Mo and 1 S, with at least one of those over 0.6 Å above it; 1 O bonded to 1 Mo; 1 O bonded to 1 S, with at least one of those over 0.6 Å above it; 1 O bonded to 2 Mo. Broken bonds of the surface's own: 12."}, {"r²SCAN+rVV10_energy_above_this_one_eV_a_cell": 0.26, "added_atoms": "5 O bonded to 1 S; 2 O bonded to 1 Mo and 1 S; 2 O bonded to 2 Mo and 1 S, with at least one of those over 0.6 Å above it; 1 O bonded to 1 Mo; 1 O bonded to 1 Mo and 1 S, with at least one of those over 0.6 Å above it; 1 O bonded to 3 Mo, with at least one of those over 0.6 Å above it. Broken bonds of the surface's own: 12."}, {"r²SCAN+rVV10_energy_above_this_one_eV_a_cell": 0.36, "added_atoms": "2 O bonded to 1 Mo and 1 S, with at least one of those over 0.6 Å above it; 2 O bonded to 1 S; 2 O bonded to 2 Mo and 1 S, with at least one of those over 0.6 Å above it; 1 O bonded to 1 Mo; 1 O bonded to 1 Mo and 1 S; 1 O bonded to 1 Mo, with at least one of those over 0.6 Å above it; 1 O bonded to 1 S, with at least one of those over 0.6 Å above it; 1 O bonded to 2 Mo; 1 O bonded to 2 S. Broken bonds of the surface's own: 12."}]}, "structure": {"about": "Relaxed in r²SCAN+rVV10, in Cartesian Å, and without its 0 deepest atoms.", "cell": [[12.693, 0.0, 0.0], [-6.346, 10.992, 0.0], [0.0, 0.0, 23.0]], "added": ["O 9.22 5.17 9.89", "O -0.38 7.16 9.37", "O -3.12 6.98 8.23", "O -1.88 5.04 7.99", "O 8.37 4.90 7.60", "O 1.18 9.31 7.20", "O 2.34 5.29 7.12", "O -1.19 8.75 7.06", "O 0.25 6.41 6.61", "O 0.00 9.39 4.80", "O 1.81 6.30 4.76", "O -1.88 6.27 4.72"], "others": ["S 9.35 5.42 8.49", "Mo -1.16 6.89 7.95", "S -0.09 9.74 6.70", "S 1.79 6.49 6.55", "S 6.35 3.67 5.14", "S 11.11 0.93 5.13", "S 6.35 9.17 5.12", "S 1.58 0.92 5.12", "S 7.93 0.93 5.12", "S 4.77 6.41 5.11", "S 9.51 3.67 5.11", "S 7.92 6.41 5.11", "S 4.75 0.94 5.10", "S 3.19 3.64 5.09", "S 3.14 9.13 5.09", "S 0.00 3.77 5.09", "S -3.12 9.12 5.07", "Mo 1.54 10.09 3.57", "Mo 0.00 1.85 3.57", "Mo 4.75 10.08 3.57", "Mo 7.92 4.58 3.56", "Mo 6.34 1.85 3.56", "Mo -1.66 4.68 3.56", "Mo 4.77 4.57 3.56", "Mo 9.53 1.83 3.56", "Mo -3.14 7.23 3.56", "Mo 6.35 7.34 3.56", "Mo -4.75 10.07 3.56", "Mo 3.16 1.82 3.55", "Mo -1.50 10.10 3.54", "Mo 3.17 7.29 3.54", "Mo 1.65 4.64 3.54", "S 7.93 6.41 2.01", "S 7.93 0.92 2.01", "S 6.35 3.67 2.01", "S 4.76 6.41 2.01", "S 9.52 3.67 2.01", "S -1.59 6.41 2.01", "S 0.00 9.16 2.01", "S 3.17 9.16 2.01", "S 1.59 6.41 2.01", "S -3.17 9.16 2.01", "S 6.35 9.16 2.01", "S 3.17 3.67 2.01", "S 4.76 0.92 2.01", "S 11.10 0.92 2.01", "S 0.00 3.67 2.01", "S 1.59 0.92 2.00"]}, "run_times": ["r²SCAN+rVV10 relaxation of the starting surface in our DFT code, with other functionals' single points (48 atoms): 445 s on 16 vCPUs (AMD EPYC).", "r²SCAN+rVV10 relaxations of a gas in our DFT code, with other functionals' single points, 6 runs (1 to 3 atoms): 29 to 800 s each on 8 vCPUs (AMD EPYC).", "relaxations with the treatment undone, on the learned potential PET-MAD-S (1.6): 23 s on 16 vCPUs (AMD EPYC).", "r²SCAN+rVV10 relaxations of the surfaces that products leave behind, in our DFT code, with other functionals' single points, 3 runs (47 to 57 atoms): 593 to 7,311 s each on 16 vCPUs (AMD EPYC, Intel Xeon 6975P-C).", "HSE06 single points in our DFT code, from r²SCAN+rVV10's states, 2 runs (47 to 60 atoms): 60 to 81 s each on one H100.", "basin hopping on the learned potentials PET-MAD-XS and PET-MAD-S (1.6), 4 runs (60 atoms): 1,119 to 1,639 s each on 16 vCPUs (AMD EPYC, Intel Xeon).", "random changes to structures, with no calculation: 6 s on 4 vCPUs (AMD EPYC).", "relaxations with a learned potential, and not DFT, 2 runs (60 atoms): 3 to 38 s each on one shared H100.", "r²SCAN+rVV10 relaxations of a coverage's candidates in our DFT code, with other functionals' single points, 2 runs (60 atoms): 7,638 to 9,681 s each on 16 vCPUs (AMD EPYC)."]}